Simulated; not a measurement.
{"material": "Cd(0001) on N-ended TaN(11−21) (ε-TaN structure)", "family": "metal films on conducting carbides and nitrides", "design": {"metal": "Cd(0001)", "substrate": "epsilon-TaN(11-21):N"}, "interface": "Cd(0001) on N-ended TaN(11−21) (ε-TaN structure)", "metal_structure": "hcp", "model": "A clean film on a clean face, at 0 K. It is strained to a common cell with at least six of its atoms to a layer, and never to a smaller one or a multiple of that, even where the two lattices match, so it usually meets the face at many different sites. The work of adhesion is the work to part them, or twice the metal's surface energy if that is less. The contact angle follows from it by the Young–Dupré equation.", "method": "r²SCAN+rVV10 with PAW at 450 eV, in the DFT code. The learned potential PET-MAD searched for the face's reconstruction and the film's placing, and DFT relaxed the lowest that it found, with the ceramic's lower half held and the film's outer layers rigid. There is no dipole correction. Each material's crystal and surface energy, and an insulator's band edges, were calculated once beforehand, and aren't among this design's timed runs.", "check_against_measurements": {"summary": "The work of adhesion was compared with published wetting, mostly read at second hand (Samsonov 1980, Xiao 1996, Nicholas 1998, Frage 2002, and others). Nearly all is of liquid drops, whose works were divided by 0.78, the median ratio of the liquids' measured tensions to the calculated surface energies. Only six pairs on these crystals were scored, too few for a verdict. Changes between Ag, Cu, Co and Ni on TiN were 0.89 J/m² off, against 1.68 for predicting none. The one change of substrate was 2.7 J/m² off, against a single doubtful angle for Co on ZrN, so the least change is supported only for a change of metal. On TiN and TiC, Ag, Cu, Co and Sn came out 0.5 to 1.2 J/m² too high. Pairs that reacted in the laboratory or were disputed were left out, though some are allowed here, such as Co on TiC. The angle was not scored, and the height is unchecked. Those six are all on the rock salt structure. Two that were found later, Cu on Mo₂C and Ag on Ti₂SnC, were missed by 0.1 and 0.2 J/m². The second was calculated to wet fully, so its value is just twice silver's surface energy. The other structures are unchecked, as are films of Sb, Bi and compounds.", "properties": {"work of adhesion": {"bar": "missed, with an error in a change of 1.30 J/m² where at most 0.45 was allowed, on 4 independent changes where 8 were needed", "least_change_taken_as_resolved": "1.5 J/m²"}}}, "warnings": ["This face's ending names its highest atoms, or an ionic crystal's highest cation, which needn't make up its whole outer plane."], "work_of_adhesion_J_per_m2": 0.92, "work_to_part_J_per_m2": 1.28, "work_to_part_before_sides_relax_J_per_m2": 1.96, "work_to_part_by_PET_MAD_J_per_m2": 0.85, "contact_angle_degrees": 0, "metal_surface_energy_J_per_m2": 0.46, "ceramic_surface_energy_mean_of_both_faces_J_per_m2": 3.29, "first_layer_above_highest_ceramic_atom_angstrom": 2.06, "first_layer_to_nearest_ceramic_atom": {"Cd–Ta": {"least_angstrom": 2.9, "mean_angstrom": 3.17}, "Cd–N": {"least_angstrom": 2.35, "mean_angstrom": 2.94}}, "in_the_top_angstrom_of_a_cell_of_the_bare_face": "2 N and 1 Ta", "area_angstrom2": 105.0, "film_principal_strains": [0.0226, -0.0392], "angle_as_laid_between_film_shortest_in_plane_bond_and_face_shortest_repeat_degrees": 0.0, "k_mesh": [4, 2, 1], "crystals": ["TaN is indexed in P-62m, with a = 5.189 Å, c = 2.904 Å, as DFT relaxed it. It started from the Crystallography Open Database's entry 2106407, which PET-MAD relaxed first."], "structure_relaxed_by_PET_MAD": {"cell_angstrom": [[5.946, 0.0, 0.0], [2.537, 17.658, 0.0], [0.0, 0.0, 30.452]], "elements": ["Ta", "Ta", "Ta", "N", "N", "N", "N", "N", "N", "N", "N", "N", "Ta", "Ta", "Ta", "Ta", "Ta", "Ta", "Ta", "Ta", "Ta", "N", "N", "N", "N", "N", "N", "N", "N", "N", "Ta", "Ta", "Ta", "Ta", "Ta", "Ta", "Ta", "Ta", "Ta", "N", "N", "N", "N", "N", "N", "N", "N", "N", "Ta", "Ta", "Ta", "Ta", "Ta", "Ta", "Ta", "Ta", "Ta", "N", "N", "N", "N", "N", "N", "N", "N", "N", "Ta", "Ta", "Ta", "Ta", "Ta", "Ta", "Ta", "Ta", "Ta", "N", "N", "N", "N", "N", "N", "N", "N", "N", "Ta", "Ta", "Ta", "Ta", "Ta", "Ta", "Cd", "Cd", "Cd", "Cd", "Cd", "Cd", "Cd", "Cd", "Cd", "Cd", "Cd", "Cd", "Cd", "Cd", "Cd", "Cd", "Cd", "Cd", "Cd", "Cd", "Cd", "Cd", "Cd", "Cd", "Cd", "Cd", "Cd", "Cd", "Cd", "Cd", "Cd", "Cd", "Cd", "Cd", "Cd", "Cd", "Cd", "Cd", "Cd", "Cd", "Cd", "Cd", "Cd", "Cd", "Cd", "Cd", "Cd", "Cd", "Cd", "Cd", "Cd", "Cd", "Cd", "Cd", "Cd", "Cd"], "positions_angstrom": [[6.577, 13.125, 14.27], [5.017, 1.426, 13.71], [5.755, 7.359, 13.975], [3.726, 16.026, 13.61], [2.062, 4.262, 13.575], [2.898, 10.21, 13.574], [6.207, 14.942, 13.864], [4.668, 3.276, 14.096], [5.37, 9.234, 13.971], [6.229, 17.656, 13.275], [4.562, 5.953, 13.253], [5.391, 11.93, 13.278], [7.732, 16.032, 13.067], [6.028, 4.341, 13.084], [6.883, 10.256, 13.066], [3.22, 12.149, 13.089], [1.66, 0.276, 13.092], [2.449, 6.233, 13.084], [4.778, 15.041, 12.236], [3.101, 3.254, 12.214], [3.946, 9.166, 12.255], [7.611, 11.814, 11.661], [5.887, 0.052, 11.778], [6.776, 5.928, 11.69], [6.557, 15.654, 11.33], [4.871, 3.921, 11.351], [5.707, 9.798, 11.344], [3.927, 13.378, 11.434], [2.23, 1.582, 11.431], [3.083, 7.498, 11.438], [7.804, 13.874, 11.125], [6.108, 2.111, 11.151], [6.952, 7.993, 11.155], [5.522, 11.947, 11.156], [3.828, 0.143, 11.143], [4.686, 6.066, 11.152], [3.392, 16.672, 10.226], [1.716, 4.885, 10.196], [2.556, 10.774, 10.183], [6.176, 13.459, 9.768], [4.484, 1.687, 9.768], [5.33, 7.573, 9.768], [5.161, 17.325, 9.424], [3.47, 5.553, 9.424], [4.315, 11.439, 9.424], [2.493, 15.014, 9.424], [0.802, 3.241, 9.424], [1.648, 9.128, 9.424], [4.092, 13.577, 9.216], [2.4, 1.805, 9.216], [3.246, 7.691, 9.216], [6.356, 15.539, 9.216], [4.664, 3.767, 9.216], [5.51, 9.653, 9.216], [7.059, 12.441, 8.24], [5.368, 0.669, 8.24], [6.214, 6.555, 8.24], [4.784, 15.069, 7.776], [3.093, 3.297, 7.776], [3.938, 9.183, 7.776], [2.9, 13.083, 7.514], [1.209, 1.311, 7.514], [2.055, 7.197, 7.514], [7.015, 16.646, 7.514], [5.324, 4.874, 7.514], [6.17, 10.76, 7.514], [2.683, 15.224, 7.27], [0.992, 3.452, 7.27], [1.837, 9.338, 7.27], [4.927, 17.165, 7.268], [3.236, 5.393, 7.268], [4.081, 11.279, 7.268], [5.708, 14.0, 6.273], [4.017, 2.227, 6.273], [4.863, 8.114, 6.273], [3.295, 16.781, 5.946], [1.604, 5.009, 5.946], [2.45, 10.895, 5.946], [7.468, 14.719, 5.5], [5.776, 2.947, 5.5], [6.622, 8.833, 5.5], [4.743, 12.358, 5.503], [3.052, 0.586, 5.503], [3.898, 6.472, 5.503], [2.627, 12.909, 5.502], [0.936, 1.137, 5.502], [1.782, 7.023, 5.502], [7.224, 16.893, 5.502], [5.533, 5.121, 5.502], [6.379, 11.007, 5.502], [8.018, 20.905, 16.582], [9.753, 23.283, 16.081], [7.812, 15.723, 16.785], [9.283, 18.292, 16.006], [11.004, 20.622, 15.468], [6.754, 23.676, 16.282], [6.045, 8.263, 16.957], [7.669, 10.914, 16.343], [9.21, 13.404, 15.754], [10.87, 15.838, 15.846], [6.357, 18.28, 16.655], [8.589, 8.285, 15.293], [10.681, 10.755, 15.778], [6.001, 13.243, 17.112], [7.041, 19.669, 19.478], [8.744, 22.135, 19.362], [6.864, 14.535, 19.598], [8.502, 17.129, 19.365], [10.062, 19.585, 18.822], [5.696, 22.042, 18.416], [7.278, 24.635, 19.493], [6.534, 9.487, 19.532], [8.139, 11.944, 19.221], [9.804, 14.538, 18.786], [5.483, 17.05, 19.346], [10.371, 24.585, 19.136], [9.462, 9.425, 18.281], [5.038, 11.922, 19.558], [7.184, 21.196, 22.167], [8.82, 23.719, 22.167], [6.884, 16.151, 22.167], [8.52, 18.674, 22.167], [10.157, 21.196, 22.167], [5.847, 23.719, 22.167], [4.947, 8.583, 22.167], [6.583, 11.106, 22.167], [8.22, 13.628, 22.167], [9.857, 16.151, 22.167], [5.547, 18.674, 22.167], [7.92, 8.583, 22.167], [9.557, 11.106, 22.167], [5.247, 13.628, 22.167], [7.084, 19.515, 24.952], [8.72, 22.037, 24.952], [6.784, 14.469, 24.952], [8.42, 16.992, 24.952], [10.057, 19.515, 24.952], [5.747, 22.037, 24.952], [7.384, 24.56, 24.952], [6.484, 9.424, 24.952], [8.12, 11.947, 24.952], [9.757, 14.469, 24.952], [5.447, 16.992, 24.952], [10.357, 24.56, 24.952], [9.457, 9.424, 24.952], [5.147, 11.947, 24.952]]}, "structure_relaxed_by_DFT": {"cell_angstrom": [[5.946, 0.0, 0.0], [2.537, 17.658, 0.0], [0.0, 0.0, 30.452]], "elements": ["Ta", "Ta", "Ta", "N", "N", "N", "N", "N", "N", "N", "N", "N", "Ta", "Ta", "Ta", "Ta", "Ta", "Ta", "Ta", "Ta", "Ta", "N", "N", "N", "N", "N", "N", "N", "N", "N", "Ta", "Ta", "Ta", "Ta", "Ta", "Ta", "Ta", "Ta", "Ta", "N", "N", "N", "N", "N", "N", "N", "N", "N", "Ta", "Ta", "Ta", "Ta", "Ta", "Ta", "Ta", "Ta", "Ta", "N", "N", "N", "N", "N", "N", "N", "N", "N", "Ta", "Ta", "Ta", "Ta", "Ta", "Ta", "Ta", "Ta", "Ta", "N", "N", "N", "N", "N", "N", "N", "N", "N", "Ta", "Ta", "Ta", "Ta", "Ta", "Ta", "Cd", "Cd", "Cd", "Cd", "Cd", "Cd", "Cd", "Cd", "Cd", "Cd", "Cd", "Cd", "Cd", "Cd", "Cd", "Cd", "Cd", "Cd", "Cd", "Cd", "Cd", "Cd", "Cd", "Cd", "Cd", "Cd", "Cd", "Cd", "Cd", "Cd", "Cd", "Cd", "Cd", "Cd", "Cd", "Cd", "Cd", "Cd", "Cd", "Cd", "Cd", "Cd", "Cd", "Cd", "Cd", "Cd", "Cd", "Cd", "Cd", "Cd", "Cd", "Cd", "Cd", "Cd", "Cd", "Cd"], "positions_angstrom": [[6.494, 13.176, 14.062], [4.873, 1.417, 13.843], [5.696, 7.312, 13.916], [3.769, 16.084, 13.588], [2.081, 4.322, 13.586], [2.91, 10.207, 13.575], [6.261, 15.084, 13.961], [4.613, 3.327, 13.982], [5.398, 9.226, 13.993], [6.232, 17.618, 13.212], [4.547, 5.876, 13.2], [5.386, 11.778, 13.216], [7.744, 16.051, 13.048], [6.038, 4.312, 13.046], [6.874, 10.198, 13.043], [3.25, 12.122, 13.067], [1.626, 0.349, 13.085], [2.463, 6.244, 13.07], [4.804, 15.025, 12.24], [3.121, 3.253, 12.25], [3.959, 9.136, 12.254], [7.62, 11.818, 11.678], [5.928, 0.065, 11.739], [6.783, 5.952, 11.712], [6.557, 15.67, 11.32], [4.868, 3.908, 11.319], [5.696, 9.796, 11.32], [3.924, 13.377, 11.398], [2.236, 1.598, 11.394], [3.08, 7.488, 11.39], [7.796, 13.871, 11.142], [6.112, 2.103, 11.141], [6.951, 7.994, 11.142], [5.532, 11.952, 11.152], [3.846, 0.163, 11.143], [4.694, 6.059, 11.138], [3.389, 16.669, 10.207], [1.7, 4.896, 10.197], [2.546, 10.78, 10.182], [6.176, 13.459, 9.768], [4.484, 1.687, 9.768], [5.33, 7.573, 9.768], [5.161, 17.325, 9.424], [3.47, 5.553, 9.424], [4.315, 11.439, 9.424], [2.493, 15.014, 9.424], [0.802, 3.241, 9.424], [1.648, 9.128, 9.424], [4.092, 13.577, 9.216], [2.4, 1.805, 9.216], [3.246, 7.691, 9.216], [6.356, 15.539, 9.216], [4.664, 3.767, 9.216], [5.51, 9.653, 9.216], [7.059, 12.441, 8.24], [5.368, 0.669, 8.24], [6.214, 6.555, 8.24], [4.784, 15.069, 7.776], [3.093, 3.297, 7.776], [3.938, 9.183, 7.776], [2.9, 13.083, 7.514], [1.209, 1.311, 7.514], [2.055, 7.197, 7.514], [7.015, 16.646, 7.514], [5.324, 4.874, 7.514], [6.17, 10.76, 7.514], [2.683, 15.224, 7.27], [0.992, 3.452, 7.27], [1.837, 9.338, 7.27], [4.927, 17.165, 7.268], [3.236, 5.393, 7.268], [4.081, 11.279, 7.268], [5.708, 14.0, 6.273], [4.017, 2.227, 6.273], [4.863, 8.114, 6.273], [3.295, 16.781, 5.946], [1.604, 5.009, 5.946], [2.45, 10.895, 5.946], [7.468, 14.719, 5.5], [5.776, 2.947, 5.5], [6.622, 8.833, 5.5], [4.743, 12.358, 5.503], [3.052, 0.586, 5.503], [3.898, 6.472, 5.503], [2.627, 12.909, 5.502], [0.936, 1.137, 5.502], [1.782, 7.023, 5.502], [7.224, 16.893, 5.502], [5.533, 5.121, 5.502], [6.379, 11.007, 5.502], [7.793, 20.871, 16.423], [9.734, 23.162, 15.986], [7.707, 15.609, 16.692], [9.028, 18.101, 16.168], [10.587, 20.242, 15.171], [6.768, 23.655, 16.262], [6.096, 8.233, 16.849], [7.675, 10.87, 16.195], [9.19, 13.379, 15.683], [10.778, 15.787, 15.76], [6.135, 18.233, 16.638], [8.608, 8.22, 15.238], [10.671, 10.737, 15.72], [6.011, 13.194, 16.967], [7.008, 19.643, 19.324], [8.675, 22.108, 19.261], [6.842, 14.488, 19.462], [8.452, 17.068, 19.268], [10.005, 19.543, 18.894], [5.55, 21.948, 18.174], [7.29, 24.62, 19.347], [6.551, 9.456, 19.421], [8.138, 11.912, 19.12], [9.788, 14.475, 18.754], [5.445, 16.993, 19.289], [10.385, 24.548, 19.106], [9.469, 9.408, 18.155], [5.056, 11.879, 19.403], [7.202, 21.206, 21.996], [8.839, 23.729, 21.996], [6.902, 16.161, 21.996], [8.539, 18.684, 21.996], [10.175, 21.206, 21.996], [5.865, 23.729, 21.996], [4.965, 8.594, 21.996], [6.602, 11.116, 21.996], [8.239, 13.639, 21.996], [9.875, 16.161, 21.996], [5.565, 18.684, 21.996], [7.939, 8.594, 21.996], [9.575, 11.116, 21.996], [5.265, 13.639, 21.996], [7.102, 19.525, 24.782], [8.739, 22.047, 24.782], [6.802, 14.48, 24.782], [8.439, 17.002, 24.782], [10.075, 19.525, 24.782], [5.765, 22.047, 24.782], [7.402, 24.57, 24.782], [6.502, 9.434, 24.782], [8.139, 11.957, 24.782], [9.775, 14.48, 24.782], [5.465, 17.002, 24.782], [10.375, 24.57, 24.782], [9.475, 9.434, 24.782], [5.165, 11.957, 24.782]]}, "work_of_adhesion_is_capped": "The calculated work to part is larger than the metal's own work of cohesion, so the work of adhesion is the latter. The work to part is the interface's, and a margin of under about 0.1 J/m² doesn't settle which would break first.", "notes_on_the_results": {"warnings": ["In every placing that PET-MAD tried, some atom left its layer, so this interface is not abrupt."]}, "run_times": ["search of a film's placings with PET-MAD (146 atoms): 195 s on 16 vCPUs (AMD EPYC).", "r²SCAN+rVV10 relaxation of a slab, 5 runs (56 to 146 atoms): 78 to 1,075 s each on 16 vCPUs (AMD EPYC)."]}